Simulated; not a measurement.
{"reaction": "Cu(acac)(C2Me2) → Cu(acac) + butyne", "what": "Loss of C2Me2 from (acetylacetonato)(2-butyne)copper as a neutral molecule, in the gas", "ligands": {"acac": "acetylacetonato", "C2Me2": "2-butyne"}, "about": "Each species is calculated as one uncharged molecule in vacuum, in its lowest form found, whatever its form in a real solid, liquid or vapour. Molecules are chosen to fill series, and some have never been made.", "series": ["Loss of L from Cu(acac)L as a neutral molecule, in the gas", "Loss of C2Me2 from Cu(C2Me2)Z as a neutral molecule, in the gas"], "method": {"program": "The DFT code, in Gaussian basis sets, with all electrons and scalar relativity (X2C).", "structures": "Shapes, conformers and spins were searched with the learned potential OrbMol-v2. The lowest few of each spin were then relaxed in PBE0-D3(BJ), which also gave the harmonic vibrations. That used x2c-TZVPPall on C and H, and the energies' basis on other atoms.", "energies": "Single points on those structures, each with a search for lower electronic states, in x2c-TZVPPall (quadruple zeta from K on) with added diffuse functions, and with no counterpoise correction. Open shells are unrestricted, and so is a singlet where that lowers it. Each species has the spin that is lowest in ωB97M-V, which is the main method. ωB97M(2) is a double hybrid. Its second-order term can fail badly for a partly filled d shell, above all in the first row.", "CCSD(T)": "On restricted Hartree–Fock orbitals, in x2c-TZVPPall, plus MP2's change on going to x2c-QZVPPall with added diffuse functions. Hf to Hg instead have cc-pwCVTZ-PP and cc-pwCVQZ-PP, with core potentials. The valence is correlated, with any shells just under it, and the rest is frozen. It isn't extrapolated to a complete basis.", "thermal_terms": "An ideal gas at 1 bar, of rigid rotors with PBE0-D3(BJ)'s unscaled harmonic vibrations. The entropy of modes under about 100 cm⁻¹ is damped by Grimme's formula. Only one conformer counts, so entropies and free energies of floppy molecules are rough. All the methods share these terms, and the spin–orbit shift.", "charges_and_bond_orders": "Intrinsic charges and spin populations come from the DFT code's own form of intrinsic atomic orbitals, and bond orders are Wiberg–Mayer indices in similar orbitals.", "spin_orbit_coupling": "Only degenerate radicals' first-order lowering is counted, from their PBE0 orbitals, or for a free atom from the DFT code's built-in PBE atom."}, "check_against_measurements": "On 25 measured binding enthalpies of neutral ligands (mostly CO on transition metals, and amines and ethers on group 13), ωB97M-V is off by a mean of 13 kJ/mol (12%), and misses the marks that were set beforehand. Its changes between like molecules are 52% off, and 23 of the 27 clear ones have the right sign. The other methods' mean errors are PBE0-D3(BJ) 14% (a miss), r²SCAN-D4 17% (a miss), ωB97M(2) 27% (a miss), CCSD(T) 9.9% on 18. CCSD(T)'s leaves out 2 cases with a free Cu atom or opposed spins, withheld by a rule made after this check showed that such values can be far off.", "check_of_the_search": "Of 139 random reactions that were searched again, with 2.5 times the effort and other random starts, 0 of 263 species and 2 of 32 saddles came out over 4 kJ/mol lower. The largest fall in a barrier was 41 kJ/mol (13%). The reaction enthalpies moved by a mean of 0.1 kJ/mol (0.04%). That leaves out 1 whose repeat hadn't ended.", "products_less_reactants": {"enthalpy_at_298_K_kJ_per_mol": {"ωB97M-V": 147.5, "PBE0-D3(BJ)": 162.4, "r²SCAN-D4": 195.3, "ωB97M(2)": 171.5, "CCSD(T)": 164.3}, "agreement": "The 5 values agree on its sign. They span 48 kJ/mol, or 32% of ωB97M-V's.", "its_parts_kJ_per_mol": {"ωB97M-V electronic energy": 153.1, "spin–orbit shift": 0.0, "PBE0-D3(BJ) zero-point energy": -5.5, "heating to 298 K": -0.1}, "PBE0-D3(BJ)_entropy_at_298_K_J_per_mol_K": 164, "ωB97M-V_Gibbs_energy_at_1_bar_kJ_per_mol": {"298 K": 99, "500 K": 63, "700 K": 28}, "D3(BJ)_dispersion's_part_of_PBE0's_value_kJ_per_mol": 12.6}, "the_broken_bond_in_PBE0-D3(BJ)": {"ligand": "C2Me2", "binds": "by 2 of its 2 possible donor atoms", "distances_Å": {"Cu–C": [1.927, 1.927]}, "sum_of_those_bonds'_orders": 0.74, "ligand's_intrinsic_charge_e": -0.2, "ligand's_Bader_charge_e": -0.04, "electronic_energy_to_part_the_unrelaxed_fragments_kJ_per_mol": 223, "their_relaxation_afterwards_kJ_per_mol": {"the rest": -17, "the ligand": -38}}, "ceilings_on_the_rate": {"method": "A rough ceiling, as no path was searched: the equilibrium constant, times the rate at which the two products would rejoin if every collision of hard spheres 5 Å across did so, and at most kT/h. A barrier to rejoining, a change of spin or the need to line up makes the real rate lower, perhaps by powers of ten. It's the forward rate alone, in the high-pressure limit, so a small molecule at a reactor's pressure can be far slower, and a surface far faster. The rates aren't checked against measurements, and an error of 10 kJ/mol changes one 8-fold at 300 °C. The methods share their entropies, whose error can be tenfold too, and isn't in the spread.", "200 °C": {"log10_of_the_rate_per_s": {"ωB97M-V": 2.3, "PBE0-D3(BJ)": 0.6, "r²SCAN-D4": -3.0, "ωB97M(2)": -0.4, "CCSD(T)": 0.4}, "spread_across_methods_in_powers_of_ten": 5.3, "in_ωB97M-V": {"set_by": "the products' parting", "ΔH_kJ_per_mol": 145, "log10_of_the_prefactor_of_exp(−ΔH/RT)_per_s": 18.3}}, "300 °C": {"log10_of_the_rate_per_s": {"ωB97M-V": 5.2, "PBE0-D3(BJ)": 3.8, "r²SCAN-D4": 0.8, "ωB97M(2)": 3.0, "CCSD(T)": 3.6}, "spread_across_methods_in_powers_of_ten": 4.4, "in_ωB97M-V": {"set_by": "the products' parting", "ΔH_kJ_per_mol": 144, "log10_of_the_prefactor_of_exp(−ΔH/RT)_per_s": 18.2}}, "400 °C": {"log10_of_the_rate_per_s": {"ωB97M-V": 7.2, "PBE0-D3(BJ)": 6.0, "r²SCAN-D4": 3.4, "ωB97M(2)": 5.3, "CCSD(T)": 5.8}, "spread_across_methods_in_powers_of_ten": 3.7, "in_ωB97M-V": {"set_by": "the products' parting", "ΔH_kJ_per_mol": 142, "log10_of_the_prefactor_of_exp(−ΔH/RT)_per_s": 18.2}}}, "species": [{"species": "Cu(acac)(C2Me2)", "name": "(acetylacetonato)(2-butyne)copper", "formula": "C9H13CuO2", "spin": "singlet", "starts_relaxed": {"by the learned potential": 48, "by DFT, until clearly higher": 1}, "in_PBE0-D3(BJ)": {"bonds_to_the_centre": [{"ligand": "acac", "count": 1, "binds": "by 2 of its 2 possible donor atoms", "distances_Å": {"Cu–O": [1.925, 1.925]}, "sum_of_those_bonds'_orders": 0.45, "ligand's_intrinsic_charge_e": -0.73}, {"ligand": "C2Me2", "count": 1, "binds": "by 2 of its 2 possible donor atoms", "distances_Å": {"Cu–C": [1.927, 1.927]}, "sum_of_those_bonds'_orders": 0.74, "ligand's_intrinsic_charge_e": -0.2}], "angles_degrees": {"C2Me2–Cu–O": [131, 132], "O–Cu–O": [97]}, "centre's_charge_e": {"intrinsic": 0.93, "Bader": 0.76}, "dipole_moment_D": 0.89, "highest_filled_level_eV": -6.17, "orbital_gap_eV": 5.39, "zero_point_energy_kJ_per_mol": 522.3, "entropy_at_298_K_J_per_mol_K": 513, "strongest_harmonic_infrared_bands_[cm⁻¹,km/mol]": [[1047, 92], [1452, 161], [1515, 207], [1571, 413], [1656, 606]], "atoms_Å": "Cu 0.000 0.000 0.000; C 1.180 2.677 -2.996; C 0.350 2.017 -1.932; O 0.875 1.003 -1.390; C -0.905 2.556 -1.628; C -1.796 2.062 -0.667; C -3.109 2.767 -0.471; O -1.607 1.057 0.075; H 0.690 3.545 -3.433; H 1.397 1.950 -3.781; H 2.137 2.979 -2.566; H -1.214 3.430 -2.183; H -3.187 3.092 0.569; H -3.922 2.060 -0.648; H -3.227 3.626 -1.128; C 2.390 -1.890 0.168; C 1.060 -1.483 0.626; C -0.013 -1.461 1.257; C -1.071 -1.817 2.205; H 2.377 -2.123 -0.898; H 2.732 -2.773 0.714; H 3.112 -1.087 0.315; H -0.788 -2.698 2.786; H -2.004 -2.030 1.681; H -1.268 -0.994 2.893"}}, {"species": "Cu(acac)", "name": "(acetylacetonato)copper", "formula": "C5H7CuO2", "spin": "singlet", "spins_tried": ["singlet", "triplet"], "starts_relaxed": {"by the learned potential": 30, "by DFT, until clearly higher": 2}, "in_PBE0-D3(BJ)": {"bonds_to_the_centre": [{"ligand": "acac", "count": 1, "binds": "by 2 of its 2 possible donor atoms", "distances_Å": {"Cu–O": [1.877, 1.877]}, "sum_of_those_bonds'_orders": 0.59, "ligand's_intrinsic_charge_e": -0.72}], "angles_degrees": {"O–Cu–O": [115]}, "centre's_charge_e": {"intrinsic": 0.71, "Bader": 0.69}, "dipole_moment_D": 0.89, "highest_filled_level_eV": -5.9, "orbital_gap_eV": 4.65, "zero_point_energy_kJ_per_mol": 295.5, "entropy_at_298_K_J_per_mol_K": 389, "strongest_harmonic_infrared_bands_[cm⁻¹,km/mol]": [[1438, 440], [1470, 78], [1496, 187], [1552, 335], [1607, 384]], "atoms_Å": "Cu 0.000 0.000 0.000; C -3.545 -0.303 1.868; C -2.378 0.107 1.014; O -1.358 -0.647 1.123; C -2.526 1.251 0.203; C -1.638 1.881 -0.692; C -2.121 3.107 -1.413; O -0.445 1.539 -0.979; H -4.401 0.359 1.760; H -3.230 -0.323 2.913; H -3.837 -1.321 1.603; H -3.492 1.729 0.281; H -1.451 3.939 -1.186; H -3.139 3.381 -1.148; H -2.060 2.933 -2.489"}}, {"species": "butyne", "name": "2-butyne", "formula": "C4H6", "smiles": "CC#CC", "spin": "singlet"}], "run_times": ["search over shapes, conformers and spins, with the learned potential OrbMol-v2, 3 runs (10 to 25 atoms): 20 to 223 s each on 4 vCPUs (AMD EPYC).", "PBE0-D3(BJ) relaxations and vibrations, in the DFT code (25 atoms): 263 s on 16 vCPUs (Intel Xeon).", "single points in four functionals, with PBE0's charges and bond orders, in the DFT code (25 atoms): 180 s on 16 vCPUs (Intel Xeon).", "PBE0-D3(BJ) relaxations and vibrations, in the DFT code (15 atoms): 197 s on 8 vCPUs (AMD EPYC).", "single points in four functionals, with PBE0's charges and bond orders, in the DFT code (15 atoms): 237 s on 8 vCPUs (AMD EPYC).", "PBE0-D3(BJ) relaxations and vibrations, in the DFT code (10 atoms): 13 s on 4 vCPUs (AMD EPYC).", "single points in four functionals, with PBE0's charges and bond orders, in the DFT code (10 atoms): 22 s on 4 vCPUs (AMD EPYC).", "CCSD(T) in a triple-zeta basis, and MP2 in a quadruple-zeta one, in the DFT code (25 atoms): 48 s on one H200.", "CCSD(T) in a triple-zeta basis, and MP2 in a quadruple-zeta one, in the DFT code (15 atoms): 225 s on 16 vCPUs (AMD EPYC).", "CCSD(T) in a triple-zeta basis, and MP2 in a quadruple-zeta one, in the DFT code (10 atoms): 13 s on 8 vCPUs (AMD EPYC).", "PBE0-D3(BJ) single points of the two unrelaxed fragments, in the DFT code (15 atoms): 25 s on 8 vCPUs (AMD EPYC)."]}